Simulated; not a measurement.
{"material": "amorphous Ga₀.₈Zr₀.₂O₀.₉₇N₀.₄₂ on 4H-SiC", "family": "amorphous insulators on GaN and silicon carbide", "design": {"channel": "4H-SiC", "host": "Ga", "guest": "Zr", "share": 0.2, "nitrogen": 0.3}, "what": "one cell of amorphous Ga₀.₈Zr₀.₂O₀.₉₇N₀.₄₂", "formula": "Ga41Zr10N21O50", "method": "Quenched from the melt with the learned potential PET-MAD, which also gave the vibrations, and relaxed with its cell in r²SCAN (our DFT code). The gap with vibrations is from one snapshot, so its difference from the gap at rest is noisy. A gap is at Γ. It passes over one filled level for every 20 anions, and up to as many empty ones that are spread over fewer than ten atoms. The optical permittivity is from r²SCAN in VASP.", "check_against_measurements": {"summary": "Barriers for holes were compared with 18 photoemission values from three groups, mostly of simple oxides on GaN. A change of insulator within one group's values was 0.63 eV off, against 1.03 eV for predicting no change, but among the metal oxides alone it was hardly better than predicting no change. Barriers for electrons failed the same check (1.6 eV off, no better than no change), and oxynitrides, the interface's own dipole and the other properties are unchecked.", "properties": {"barrier for holes": {"bar": "missed, with an error in a change of 0.63 eV, where 0.5 was allowed and predicting no change gives 1.03", "least_change_taken_as_resolved": "0.65 eV"}}, "failed": {"barrier for electrons": "an error in a change of 1.63 eV, against a bar of 0.50 and 1.60 for predicting no change"}}, "known_limit": "Against 12 measured cases on GaN and SiC, ten of this method's conduction edges were within about 0.8 eV, as often high as low. MgO's was about 3 eV too low, and that of an oxide of Al and Ti 1.5 eV too high. So a change in the barrier for electrons between insulators was no better than predicting none.", "caveats": ["By our own rule, a cell is partly crystallised if its cations' strongest Bragg peak is over half a perfect crystal's. Glassy ones have 0.15 to 0.4 of it, and some lie between.", "The hybrid's gaps of these glasses can miss those of real films by about 2 eV either way. Silica's is 9.9 eV against a measured 8.9 (Afanas'ev and Stesmans, 2000), and MgO's barriers on GaN are 2.3 eV for holes and 0.1 for electrons, against a measured 1.2 and 2.8 (Supardan and colleagues, 2019)."], "quench_ps": 14.4, "partly_crystallised": false, "density_g_cm3": 5.071, "optical_permittivity_zz": 4.302, "gap_ev": {"r2scan": 2.456, "hse06": 3.378, "dielectric_dependent_pbe0": 3.957, "dielectric_dependent_pbe0_with_vibrations": 3.898}, "cations": {"Ga": {"anions_around": 4.244, "median_bond_angstrom": 1.914}, "Zr": {"anions_around": 6.2, "median_bond_angstrom": 2.138}}, "largest_force_left_ev_angstrom": 0.037, "structure_from_learned_potential": {"lattice_angstrom": [[11.711, 0.0, 0.0], [0.0, 11.711, 0.0], [0.0, 0.0, 11.711]], "sites_fractional": [["Zr", 0.895, 0.5752, 0.636], ["O", 0.0065, 0.7829, 0.3146], ["N", 0.3889, 0.2101, 0.8924], ["O", 0.3446, 0.8769, 0.509], ["N", 0.1692, 0.9583, 0.3156], ["O", 0.4308, 0.4475, 0.9693], ["O", 0.4287, 0.7755, 0.6737], ["Ga", 0.31, 0.3452, 0.3928], ["N", 0.0594, 0.2216, 0.0507], ["Zr", 0.9607, 0.6441, 0.9505], ["O", 0.177, 0.8522, 0.7026], ["N", 0.559, 0.7116, 0.891], ["N", 0.616, 0.4758, 0.4286], ["N", 0.4253, 0.0833, 0.683], ["Ga", 0.6983, 0.7178, 0.9733], ["O", 0.8167, 0.1593, 0.1865], ["Ga", 0.5525, 0.0325, 0.3955], ["Ga", 0.3829, 0.5176, 0.6268], ["Zr", 0.179, 0.8591, 0.4595], ["Zr", 0.7048, 0.3194, 0.6806], ["O", 0.5054, 0.2635, 0.1222], ["Ga", 0.4485, 0.8159, 0.9577], ["Ga", 0.3384, 0.7636, 0.202], ["Ga", 0.2775, 0.9865, 0.0489], ["Ga", 0.1038, 0.4069, 0.9994], ["Zr", 0.1692, 0.4333, 0.6916], ["Ga", 0.1701, 0.2381, 0.1696], ["O", 0.0304, 0.1338, 0.7795], ["N", 0.9071, 0.65, 0.1377], ["Ga", 0.9784, 0.2463, 0.6863], ["Ga", 0.1185, 0.1774, 0.9019], ["Ga", 0.5902, 0.0398, 0.6858], ["O", 0.3982, 0.0635, 0.4], ["O", 0.774, 0.8319, 0.309], ["Zr", 0.5656, 0.5199, 0.8822], ["Zr", 0.5943, 0.8103, 0.2523], ["Ga", 0.5734, 0.7696, 0.7336], ["N", 0.0992, 0.5212, 0.3084], ["O", 0.9429, 0.456, 0.9995], ["O", 0.8644, 0.0492, 0.9621], ["Ga", 0.8145, 0.5177, 0.1079], ["N", 0.2204, 0.8414, 0.1136], ["Ga", 0.1643, 0.1938, 0.4952], ["N", 0.8347, 0.9558, 0.5469], ["Zr", 0.8731, 0.8098, 0.4517], ["O", 0.6194, 0.7198, 0.5833], ["Ga", 0.0858, 0.8822, 0.2049], ["N", 0.2296, 0.3799, 0.1102], ["O", 0.636, 0.1149, 0.0059], ["N", 0.1996, 0.2303, 0.3341], ["Ga", 0.908, 0.1738, 0.0626], ["Ga", 0.2187, 0.7016, 0.012], ["O", 0.8369, 0.7726, 0.9221], ["Ga", 0.847, 0.8007, 0.1707], ["Ga", 0.3287, 0.3534, 0.8713], ["N", 0.7312, 0.5502, 0.9708], ["O", 0.2592, 0.5903, 0.7019], ["O", 0.5956, 0.2087, 0.3418], ["O", 0.4684, 0.8083, 0.117], ["Ga", 0.1501, 0.5573, 0.4549], ["O", 0.5515, 0.3114, 0.5947], ["O", 0.2955, 0.6253, 0.1327], ["Ga", 0.736, 0.5402, 0.3404], ["Ga", 0.1706, 0.8824, 0.8558], ["O", 0.2875, 0.1112, 0.1467], ["O", 0.7795, 0.4375, 0.2314], ["O", 0.1224, 0.5813, 0.9782], ["O", 0.0531, 0.5297, 0.5829], ["Ga", 0.4923, 0.1691, 0.995], ["Ga", 0.3982, 0.3818, 0.1242], ["O", 0.3281, 0.2391, 0.5128], ["O", 0.5997, 0.0048, 0.2422], ["O", 0.2112, 0.6967, 0.4546], ["O", 0.5606, 0.8703, 0.4153], ["O", 0.0541, 0.802, 0.9283], ["Ga", 0.7484, 0.1313, 0.8891], ["O", 0.9553, 0.9027, 0.1131], ["O", 0.9377, 0.5754, 0.7965], ["Ga", 0.9233, 0.9063, 0.9365], ["O", 0.6642, 0.3837, 0.8377], ["Ga", 0.8241, 0.4054, 0.8956], ["O", 0.8638, 0.6178, 0.4055], ["O", 0.8158, 0.2614, 0.9608], ["Ga", 0.7811, 0.1081, 0.5527], ["O", 0.7626, 0.2668, 0.5183], ["O", 0.8813, 0.3562, 0.7418], ["O", 0.9266, 0.9215, 0.7704], ["Zr", 0.0144, 0.9929, 0.6347], ["N", 0.3439, 0.3792, 0.7103], ["Ga", 0.9832, 0.6233, 0.2799], ["O", 0.1048, 0.2996, 0.6029], ["N", 0.381, 0.4485, 0.2811], ["Ga", 0.2274, 0.5073, 0.2167], ["N", 0.6515, 0.9066, 0.7508], ["Ga", 0.2719, 0.0776, 0.3052], ["O", 0.2609, 0.454, 0.5083], ["O", 0.0242, 0.8503, 0.5321], ["N", 0.7099, 0.1488, 0.7348], ["O", 0.4292, 0.7221, 0.322], ["N", 0.3005, 0.7741, 0.8931], ["O", 0.9412, 0.1444, 0.5737], ["O", 0.8463, 0.7348, 0.6179], ["O", 0.4458, 0.6032, 0.506], ["Ga", 0.414, 0.2494, 0.6449], ["Ga", 0.6106, 0.5638, 0.5702], ["Ga", 0.7937, 0.8783, 0.6864], ["Ga", 0.2893, 0.7413, 0.7314], ["O", 0.6228, 0.6375, 0.2756], ["Ga", 0.4676, 0.7728, 0.5077], ["O", 0.7442, 0.496, 0.63], ["N", 0.1598, 0.3454, 0.8579], ["Ga", 0.3518, 0.0679, 0.8305], ["O", 0.5256, 0.5389, 0.7134], ["O", 0.7008, 0.8043, 0.1038], ["Zr", 0.653, 0.1577, 0.1874], ["Ga", 0.4863, 0.5604, 0.3472], ["Ga", 0.3389, 0.0291, 0.5528], ["O", 0.4232, 0.9809, 0.9596], ["N", 0.2057, 0.0335, 0.9048], ["Ga", 0.6277, 0.3162, 0.4457], ["N", 0.1749, 0.0457, 0.5551], ["O", 0.6205, 0.0752, 0.5303]]}, "structure_after_r2scan": {"lattice_angstrom": [[11.813, 0.072, 0.058], [0.072, 11.631, 0.018], [0.058, 0.018, 11.596]], "sites_fractional": [["Zr", 0.8946, 0.5736, 0.6331], ["O", 0.0017, 0.7822, 0.3132], ["N", 0.3919, 0.2106, 0.8883], ["O", 0.34, 0.8726, 0.5092], ["N", 0.1614, 0.9619, 0.3195], ["O", 0.4296, 0.4476, 0.9706], ["O", 0.4326, 0.7822, 0.6758], ["Ga", 0.31, 0.3444, 0.3937], ["N", 0.0585, 0.2243, 0.0534], ["Zr", 0.9653, 0.6437, 0.9484], ["O", 0.1779, 0.8518, 0.7019], ["N", 0.5624, 0.7109, 0.8917], ["N", 0.6153, 0.4749, 0.4285], ["N", 0.4255, 0.0803, 0.6817], ["Ga", 0.7021, 0.7169, 0.9709], ["O", 0.8153, 0.1603, 0.1871], ["Ga", 0.5515, 0.036, 0.3929], ["Ga", 0.383, 0.5172, 0.6281], ["Zr", 0.1771, 0.8571, 0.4596], ["Zr", 0.7007, 0.3219, 0.6809], ["O", 0.5033, 0.258, 0.1199], ["Ga", 0.4508, 0.8159, 0.9587], ["Ga", 0.3386, 0.7614, 0.2057], ["Ga", 0.2768, 0.9851, 0.0503], ["Ga", 0.1022, 0.4047, 0.0015], ["Zr", 0.1684, 0.438, 0.6912], ["Ga", 0.1691, 0.2388, 0.1719], ["O", 0.03, 0.1356, 0.7819], ["N", 0.9062, 0.6497, 0.1366], ["Ga", 0.9773, 0.2489, 0.6883], ["Ga", 0.1191, 0.179, 0.9026], ["Ga", 0.5908, 0.04, 0.6845], ["O", 0.3961, 0.0601, 0.3981], ["O", 0.7728, 0.8314, 0.3118], ["Zr", 0.5631, 0.5181, 0.884], ["Zr", 0.5944, 0.8096, 0.2514], ["Ga", 0.5764, 0.7707, 0.7331], ["N", 0.0971, 0.5166, 0.3043], ["O", 0.944, 0.4567, 0.9988], ["O", 0.8669, 0.0509, 0.9624], ["Ga", 0.8166, 0.5173, 0.1069], ["N", 0.2204, 0.841, 0.1177], ["Ga", 0.1641, 0.1956, 0.4989], ["N", 0.8371, 0.958, 0.5491], ["Zr", 0.8734, 0.8114, 0.4532], ["O", 0.6192, 0.7193, 0.5814], ["Ga", 0.084, 0.8822, 0.2071], ["N", 0.231, 0.3783, 0.1092], ["O", 0.6376, 0.1139, 0.0025], ["N", 0.1997, 0.2317, 0.3363], ["Ga", 0.9081, 0.1758, 0.063], ["Ga", 0.2202, 0.7026, 0.0136], ["O", 0.84, 0.772, 0.9195], ["Ga", 0.8468, 0.8011, 0.1722], ["Ga", 0.3269, 0.3538, 0.8728], ["N", 0.7327, 0.5467, 0.968], ["O", 0.2595, 0.5956, 0.6994], ["O", 0.591, 0.2078, 0.34], ["O", 0.4673, 0.8093, 0.119], ["Ga", 0.1499, 0.5576, 0.4499], ["O", 0.5491, 0.3101, 0.5957], ["O", 0.2983, 0.6247, 0.1333], ["Ga", 0.7366, 0.5386, 0.3411], ["Ga", 0.1709, 0.8839, 0.8559], ["O", 0.2839, 0.11, 0.1478], ["O", 0.7823, 0.4354, 0.2315], ["O", 0.1248, 0.5821, 0.9812], ["O", 0.0546, 0.5359, 0.5795], ["Ga", 0.4917, 0.1617, 0.9923], ["Ga", 0.3974, 0.3775, 0.1246], ["O", 0.3276, 0.2377, 0.5149], ["O", 0.6006, 0.0038, 0.2389], ["O", 0.2118, 0.6965, 0.4281], ["O", 0.5573, 0.8721, 0.4145], ["O", 0.0572, 0.8015, 0.9297], ["Ga", 0.7514, 0.1319, 0.8872], ["O", 0.955, 0.903, 0.1136], ["O", 0.9463, 0.5742, 0.7927], ["Ga", 0.9251, 0.9062, 0.9393], ["O", 0.6587, 0.3795, 0.8403], ["Ga", 0.8216, 0.4083, 0.8955], ["O", 0.8633, 0.6142, 0.4086], ["O", 0.8162, 0.263, 0.9599], ["Ga", 0.7809, 0.1104, 0.5553], ["O", 0.7601, 0.2689, 0.5165], ["O", 0.8772, 0.3588, 0.7409], ["O", 0.9296, 0.9226, 0.7721], ["Zr", 0.014, 0.995, 0.6348], ["N", 0.3415, 0.3811, 0.7105], ["Ga", 0.981, 0.6207, 0.2795], ["O", 0.103, 0.3036, 0.6053], ["N", 0.3812, 0.4465, 0.2813], ["Ga", 0.2282, 0.5065, 0.2152], ["N", 0.6533, 0.9073, 0.7526], ["Ga", 0.2685, 0.0765, 0.3075], ["O", 0.2595, 0.4556, 0.5083], ["O", 0.0242, 0.8486, 0.5338], ["N", 0.7123, 0.148, 0.7312], ["O", 0.4339, 0.72, 0.3225], ["N", 0.303, 0.7773, 0.8947], ["O", 0.9403, 0.1474, 0.5753], ["O", 0.845, 0.7344, 0.621], ["O", 0.4451, 0.6026, 0.5077], ["Ga", 0.4129, 0.2484, 0.6475], ["Ga", 0.6091, 0.563, 0.5706], ["Ga", 0.797, 0.88, 0.6912], ["Ga", 0.2942, 0.7449, 0.732], ["O", 0.6261, 0.6359, 0.2727], ["Ga", 0.4671, 0.7731, 0.5066], ["O", 0.7426, 0.4983, 0.6327], ["N", 0.1596, 0.346, 0.8578], ["Ga", 0.3511, 0.0679, 0.8301], ["O", 0.5242, 0.5365, 0.7152], ["O", 0.7026, 0.8035, 0.1028], ["Zr", 0.6535, 0.1569, 0.1837], ["Ga", 0.4873, 0.5583, 0.3464], ["Ga", 0.3376, 0.0269, 0.5528], ["O", 0.4242, 0.9834, 0.9614], ["N", 0.2068, 0.0341, 0.9057], ["Ga", 0.6252, 0.3142, 0.4446], ["N", 0.1753, 0.0465, 0.5588], ["O", 0.6222, 0.0742, 0.5283]]}, "run_times": ["r²SCAN and HSE06 on the channel's crystal in our DFT code (8 atoms): 8 s on 16 vCPUs (Intel Xeon).", "melt, quench and vibrations of the glass with PET-MAD, 6 runs (122 atoms): 2,583 to 2,715 s each on 4 vCPUs (AMD EPYC).", "r²SCAN relaxation of the glass in our DFT code, 6 runs (122 atoms): 161 to 732 s each on 16 vCPUs (AMD EPYC, Intel Xeon).", "levels of the glass in our DFT code, once with HSE06 and twice with dielectric-dependent PBE0, 6 runs (122 atoms): 351 to 738 s each on 16 vCPUs (AMD EPYC, Intel Xeon).", "melt and quench of the insulator on the channel with PET-MAD, 10 runs (298 atoms): 1,247 to 2,070 s each on 16 vCPUs (AMD EPYC, Intel Xeon).", "r²SCAN relaxation of the stack in our DFT code, 10 runs (394 atoms): 254 to 827 s each on 16 vCPUs (AMD EPYC, Intel Xeon)."]}